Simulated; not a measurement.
{"formula": "NaTlGaI3", "space_group": "P2_1/m", "property": "Bader charges", "method": {"name": "r²SCAN+rVV10, with Bader's analysis of the density", "program": "our DFT code", "known_error": "In our tests on over 100 crystals, our DFT code's and VASP's mean charges of an element differed by 0.01 e in the median, and by about 0.3 e at most, in perchlorates, where our DFT code's match a calculation with all the electrons."}, "notes": ["Sites are numbered by element in the order of the structure's list, and are given only where an element's atoms differ by 0.05 e or more.", "A Bader charge is not an oxidation state: in a salt it's usually smaller, and in an alloy it also counts how the atoms share the space.", "Our own script averages the atoms' charges, and gives any maximum of the density on a bond between two like atoms of a non-metal or metalloid to those atoms.", "The values leave out spin–orbit coupling.", "The remaining notes are on the crystal's structure and ground state.", "Without spin–orbit coupling, the gap in r²SCAN+rVV10 of a halide of Tl or Pb is typically about 10% too narrow."], "values": {"mean_charges_e": {"Na": 0.86, "Tl": 0.6, "Ga": 0.45, "I": -0.63}, "charges_of_unlike_sites_e": {"I1": -0.73, "I2": -0.57, "I3": -0.6}, "mean_basin_volumes_Å3": {"Na": 10.0, "Tl": 31.8, "Ga": 20.8, "I": 49.6}}, "structure": {"cell": {"a": 8.894, "b": 4.434, "c": 11.444, "beta": 105.25}, "sites": [["Na", "2e", 0.1423, 0.25, 0.1534], ["Tl", "2e", 0.7515, 0.25, 0.2969], ["Ga", "2e", 0.5914, 0.25, 0.5394], ["I", "2e", 0.1224, 0.25, 0.8791], ["I", "2e", 0.1593, 0.25, 0.4345], ["I", "2e", 0.5859, 0.25, 0.7814]], "relaxed_in": "r²SCAN+rVV10", "starting_structure": "a calculated one from the Alexandria database"}, "ground_state": {"method": "r²SCAN+rVV10", "program": "our DFT code", "energy_above_hull_meV_per_atom": 67, "magnetic_order": "none"}, "notes_on_the_results": {"notes": ["The basins leave out 3% of the cell, where the density is under 0.001 electrons per bohr³."]}, "run_times": {"this_property": ["Our DFT code, r²SCAN+rVV10 single point with Bader charges (12 atoms, 100 k-points): 21 s on 16 vCPUs (Intel Xeon)."]}}